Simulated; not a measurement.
{"formula": "SrSbS2I", "space_group": "P2_1/m", "property": "Mössbauer parameters", "of": {"nucleus": "121Sb"}, "method": {"name": "r²SCAN+rVV10", "program": "dft", "known_error": "In our tests its isomer shifts missed 16 measured ones by 0.5 mm/s on average, and its quadrupole couplings missed 83 measured ones of various elements, three of them Sb's, by 10% in the median."}, "notes": ["The parameters are for atoms at rest. Velocities are for the γ ray of 37.13 keV. The coupling is eQVzz, for the ground level's tabulated quadrupole moment Q of −543 mb (Stone, IAEA, INDC(NDS)-0833, 2021).", "The isomer shift is against InSb, from the density at the nucleus by a straight line that is fitted to the measured shifts of 16 sites. In our tests that line put InSb itself at +0.47 mm/s, and not at zero. How well it ranks similar crystals hasn't been tested.", "Spin–orbit coupling is left out, which can move the gradients at and beside Sb and I. In our tests it moved some heavy elements' by next to nothing, and Bi's in Bi₂Se₃ by over half.", "Where the asymmetry is near 1, the signs and Vzz's axis say little.", "The remaining notes are on the crystal's structure and ground state.", "The gap in r²SCAN+rVV10 is typically 20 to 30% too narrow, by our tests."], "values": {"sites": {"Sb": {"isomer_shift_mm_per_s": -4.74, "quadrupole_coupling_mm_per_s": 12.22, "Vzz_1e21_V_per_m2": -27.9, "asymmetry": 0.84, "Vzz_axis": "at 40° to its shortest bond (to S)"}}}, "structure": {"cell": {"a": 7.368, "b": 5.273, "c": 8.906, "beta": 106.15}, "sites": [["Sr", "2e", 0.2009, 0.25, 0.4341], ["Sb", "2e", 0.1647, 0.25, 0.9224], ["S", "2e", 0.9313, 0.25, 0.0759], ["S", "2e", 0.9644, 0.25, 0.6566], ["I", "2e", 0.5723, 0.25, 0.3051]], "relaxed_in": "r²SCAN+rVV10", "starting_structure": "a calculated one from the Alexandria database"}, "ground_state": {"method": "r²SCAN+rVV10", "program": "dft", "energy_above_hull_meV_per_atom": 31, "magnetic_order": "none"}, "notes_on_the_results": {"notes": ["By Löwdin's projections, Sb's valence shell holds 1.81 s and 2.40 p electrons, of which the p orbital along the axis of Vzz holds 0.97 electrons, and the two across it 0.72 each on average. These counts move charge from anions to cations, so they compare only between sites with like neighbours, and to about 0.03 electron. In our tests such counts followed large changes of a gradient, but not always those of about 10%. In a few test crystals an s electron was worth about −19 mm/s of shift, and a p electron +1."]}, "run_times": {"this_property": ["r²SCAN+rVV10 single point with electric field gradients (10 atoms, 120 k-points): 13 s on 16 vCPUs (Intel Xeon).", "r²SCAN+rVV10 single point (10 atoms, 120 k-points): 6 s on 16 vCPUs (AMD EPYC).", "Together these used 5.1 vCPU-minutes."]}}